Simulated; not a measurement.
{"formula": "SnNS", "space_group": "P2_1/c", "property": "refractive index and optical absorption", "method": {"name": "r²SCAN+rVV10 by independent particles, moved to HSE06's gap, without excitons, local fields, phonons or spin–orbit coupling", "program": "dft", "known_error": "In our tests on 54 crystals with direct gaps over 1.2 eV, it missed the refractive index measured below the gap by 3% on average, while Abbe numbers were about a quarter too high, and absorption near the edge was often only half the measured."}, "notes": ["Local fields would lower the index and the absorption most for light polarised perpendicular to its layers. In our tests on four layered semiconductors, that index less the one within the layers was 0.2 to 0.6 too high, so a large birefringence may be half the real one, and a small one many times too small or of the wrong sign.", "The onsets share the error of HSE06's gap. In our tests on 150 semiconductors to which it gave 1 to 4 eV, HSE06 missed the measured gap by 0.3 eV on average, and was up to about 1 eV too narrow in ionic ones.", "Coordinates of k are in the reciprocal axes of the conventional cell.", "The remaining notes are on the crystal's structure and ground state.", "The gap in r²SCAN+rVV10 is typically 20 to 30% too narrow, by our tests."], "caution": "Some of these results are doubtful; see the notes after them.", "structure": {"cell": {"a": 9.331, "b": 4.037, "c": 8.149, "beta": 102.59}, "sites": [["Sn", "4e", 0.1607, 0.2479, 0.1648], ["N", "4e", 0.514, 0.0841, 0.0539], ["S", "4e", 0.1194, 0.7498, 0.4046]], "relaxed_in": "r²SCAN+rVV10", "starting_structure": "a calculated one from the Alexandria database"}, "values": {"refractive_index_at_long_wavelengths": 2.86, "electronic_permittivity": 8.33, "refractive_index_at_589_nm": 3.64, "refractive_index_at_589_nm_by_polarisation": {"perpendicular to the bc plane": 2.49, "along b": 4.04, "along c": 4.4}, "birefringence_at_long_wavelengths": 0.857, "birefringence_at_589_nm": 1.907, "abbe_number": null, "onset_of_direct_absorption_at_1_per_μm_eV": 1.99, "onset_above_band_gap_eV": 0.05, "onset_of_direct_absorption_at_10_per_μm_eV": 2.5, "direct_absorption_at_589_nm_per_μm": 6.4, "efficiency_of_an_ideal_solar_cell_0.5_μm_thick_by_direct_absorption_percent": 22.1}, "ground_state": {"method": "r²SCAN+rVV10", "program": "dft", "energy_above_hull_meV_per_atom": 65, "magnetic_order": "none"}, "notes_on_the_results": {"notes": ["Every transition is moved up by 0.31 eV, which makes the least direct gap 1.99 eV, as in HSE06. The band gap in HSE06 is 1.94 eV, and without phonons nothing is absorbed between the two.", "The transition across r²SCAN+rVV10's least direct gap, at a point near k = (0.48, 0.39, 0), is allowed: its Kane energy 2|p|²/m is 2.72 eV, as a mean over polarisations.", "Some polarisation reaches 1 per μm at 1.99 eV, and at 2.64 eV all of them do, a spread of 0.64 eV. The first polarisation lies along b and the last perpendicular to the bc plane, 90° apart.", "Up to 9 eV, the mean ε₂, smoothed, has peaks of 20 at 2.9 eV, 7.6 at 6.3 eV and 6.0 at 7.4 eV.", "Light of 589 nm lies above the direct gap, so the index there is the real part of a complex one, which we haven't tested and which can change fast with the wavelength. The mean index rises by 0.6187 from 656 to 486 nm, for an Abbe number of 4.3, which doesn't count, since the crystal absorbs at or near those wavelengths.", "The mean indices, the absorption, its onsets and the efficiency are from n and k averaged over the three principal polarisations, whose permittivities are the eigenvalues of the complex tensor. The electronic permittivity is the mean of those eigenvalues in the static limit, and so needn't be the mean index squared. At 589 nm the three polarisations have indices of 2.49, 4.04 and 4.40, and coefficients 4πk/λ of 0.02, 11 and 8.0 per μm. The onsets that are given for single polarisations are for linear ones, which needn't be these. Where the polarisations differ much, a real film or powder can be far from their mean, depending on its grains' size and orientation.", "Sunlight (AM1.5G) offers 15.9 mA/cm² above the band gap of 1.94 eV, of which a film 500 nm thick on a mirror, with no reflection at its front, absorbs 14.6. With only the radiative loss of a perfect absorber with that gap, a film's efficiency would be 22.1%."]}, "run_times": {"this_property": ["HSE06 single point with band energies (12 atoms, 36 k-points, bands at 8 k-points): 34 s on 16 vCPUs (AMD EPYC).", "r²SCAN+rVV10 single point with independent-particle optics, 2 runs (12 atoms, 60 k-points): 25 s (1 k-point for the optics, 22 empty bands) and 10 min (55 empty bands) on 4 vCPUs (AMD EPYC).", "Together these used 52 vCPU-minutes."]}}